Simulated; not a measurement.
{"film": "amorphous In₂O₃", "defect": "an oxygen vacancy", "method": "Plane-wave PAW DFT in VASP 6.6.1, with the potentials In_d, Ga_d_GW, Zn, O and H, at 450 eV, in a periodic amorphous cell of about 72 metal atoms, made self-consistent at the one k-point (¼, ¼, ¼). Each run begins with a rough one in PBEsol, which in a charged cell gives a BRMIX warning, as it starts from neutral atoms. Every run is a single point at a structure that r²SCAN relaxed in our DFT code, in a cell that a learned potential had quenched. A defect's structure is a minimum from a search about one site. It needn't be the lowest there, nor its charge the stable one. The cell has one defect for about 100 O, and a uniform background cancels any charge. Its O are matched to the perfect film's by the least movement, which also names any vacant site, and a distance from the defect is from the nearest of that site and its H. r²SCAN and LAK are meta-GGAs, and HSE06 is a screened hybrid. A shift is a core electron's binding energy, as XPS sees it, less its element's mean in the perfect cell. An initial-state shift has no hole, and is that of the depth of r²SCAN's 1s level, for the metals too. A shift with the hole comes from the cost in total energy of taking an electron from one atom's O 1s, In 3d, Ga 2p or Zn 2p shell and out of the cell, while the valence electrons relax, without spin, and the atoms and the other core electrons are held. That cost less the 1s level's depth is set against its mean over eight O, or two atoms of that metal, drawn at random from the perfect cell, and the difference is added to the initial-state shift. A defect's cell is aligned with the perfect one on the levels of the half of the atoms that lie furthest from the defect. The atoms described are any hydroxyl's O, the nearest metal to any H on metal and, where electrons are trapped, the nearby metal or pair of metals whose spheres gain most s electrons in r²SCAN. Beside an H, those must also match the metals that hold the electrons in our DFT code. If that leaves no O or no metal, the most changed one is added, which is that within 4 Å whose 1s level the defect moves most, up or down. In, Ga and Zn count as bonded to O within 2.65, 2.35 and 2.5 Å, and to H within 2.45, 2.2 and 2.25, and H to O within 1.3.", "film's_making": "The film is modelled by 7 cubic, periodic and stoichiometric cells of 180 atoms, with no surface and no hydrogen of their own. A learned potential cooled each from a melt, at 30 K/ps from 1,900 to 700 K, at no pressure. Most compositions were cooled more slowly, but those like this one then tend to crystallise. 5 more of this film's cells were dropped for beginning to crystallise. r²SCAN relaxed the cells to zero pressure, though a cube keeps a shear stress of about 1 GPa, and aged them: it put a vacancy (neutral, and +2) or a proton at each O, or a hydride beside each metal atom, relaxed, undid that and relaxed again, and kept any form that was over 0.04 eV lower with no O–O or metal–metal bond. A wider search can still find lower ones. A sputtered or ALD film isn't made so, and its structure may differ.", "known_errors": "An initial-state shift can have the wrong sign beside a defect: in our first 450 or so defects, r²SCAN's hole added 0.4 to 1.0 eV at a hydroxyl, and took 0.3 to 1.0 eV from a metal with trapped electrons, 0.2 ± 0.1 from a hydride's metal and 0.1 ± 0.2 from an O beside a vacancy. Beside a charged defect that was alone, with no free carriers, the shifts would be roughly 0.2 eV higher for each positive charge and lower for each negative one, which can be 100% of them, and that isn't added. The few drawn atoms leave the zero of the shifts with a hole unsure by about 0.04 eV, or 8% of a shift of 0.5 eV. In five defects' cells, a cutoff of 600 eV or four k-points moved r²SCAN's shifts by at most 0.01 eV, or 2% of their mean size. Between gases, such shifts were within about 5% of those of PySCF with all electrons, though each metal had only two or three gases. No larger cell was tried, and no second code has repeated a film.", "lab_check": "Against hydroxyls' measured O 1s shifts in eight crystalline hydroxides and oxyhydroxides, r²SCAN's were 14% (0.16 eV) off on average, mostly too small, which passes our bar of 25%. LAK's and HSE06's were 12% off. In amorphous InGaZnO₄, ZnGa₂O₄ and ZnAl₂O₄, seven separations of O 1s from a metal's line, less the same in that metal's own oxide, were 92% (0.23 eV) off in r²SCAN, which misses that bar, though the sources themselves scatter by 0.1 to 0.3 eV. The shifts of metal–metal bonds in GaSe and InSe had the right sign and were 33% too small, but are too few for a test. No shift at a vacancy or a hydride was checked.", "series": "XPS shifts: oxygen vacancies in amorphous In₂O₃", "cell": {"name": "cell 2, site 110", "atoms_with_no_defect": "In72 O108", "side_Å": 13.55, "film's_density_g/cm³": 6.77}, "charge": "0", "metals_about_the_vacant_site_in_the_perfect_film": "In3", "atoms_within_4_Å_of_the_defect_or_described_below,_by_their_numbers_in_this_cell,_xyz_in_Å": "the vacant site: 0.00 0.00 0.00; In 15: -0.13 0.21 -1.49; In 51: 1.05 0.56 1.29; O 156: 0.34 2.34 -1.68; O 132: -2.86 -0.54 0.48; O 122: 1.57 -1.46 2.10; O 100: -2.09 0.84 -2.00; O 105: -1.33 -2.10 -1.73; In 54: -1.42 -2.67 0.32; O 177: -0.31 0.38 3.16; O 98: 0.65 2.78 1.51; O 163: 2.67 1.85 0.05; O 164: 0.55 -3.22 -0.05; O 77: -1.38 -2.14 2.26; In 34: -2.38 0.10 2.69; O 96: 0.89 0.19 -3.52; O 79: -2.54 2.07 1.70; In 48: -3.37 1.51 -0.26; In 60: -3.14 -1.05 -2.01; O 108: 2.53 1.14 2.86", "about_this_form": ["In r²SCAN this form's highest filled level lies 0.3 to 0.7 eV under the conduction edge. "], "atoms": [{"line": "O 1s of atom 96", "is": "the most changed O within 4 Å", "neighbours_(and_how_many_O_each_metal_has)": "In at 2.17 Å (5 O), In at 2.22 Å (5 O), In at 2.28 Å (4 O), In at 2.32 Å (6 O)", "from_the_defect_Å": 3.64, "in_the_perfect_film": "In at 2.10 Å (5 O), In at 2.20 Å (6 O), In at 2.24 Å (6 O), In at 2.27 Å (5 O)", "moved_from_there_Å": 0.19, "initial-state_shift_in_r²SCAN_eV": 0.58, "of_which_the_change_from_the_perfect_film_eV": -0.23, "shift_with_the_hole_eV": {"r²SCAN": 0.31, "LAK": 0.33, "HSE06": 0.31}}, {"line": "In 3d of atom 15", "is": "a metal with a share of the trapped electrons", "neighbours": "O at 2.13, 2.19, 2.28 and 2.61 Å; nearest metal In at 3.04 Å", "from_the_defect_Å": 1.51, "in_the_perfect_film": "O at 2.05, 2.07, 2.10, 2.15 and 2.30 Å; nearest metal In at 3.14 Å", "moved_from_there_Å": 0.55, "s_electrons_gained_in_r²SCAN": 0.14, "initial-state_shift_in_r²SCAN_eV": 0.57, "of_which_the_change_from_the_perfect_film_eV": 0.4, "shift_with_the_hole_eV": {"r²SCAN": -0.12, "LAK": -0.1, "HSE06": -0.14}}, {"line": "In 3d of atom 51", "is": "a metal with a share of the trapped electrons", "neighbours": "O at 2.24, 2.24, 2.26, 2.32 and 2.41 Å; nearest metal In at 3.04 Å", "from_the_defect_Å": 1.75, "in_the_perfect_film": "O at 2.03, 2.15, 2.21, 2.26, 2.28 and 2.32 Å; nearest metal In at 3.20 Å", "moved_from_there_Å": 0.27, "s_electrons_gained_in_r²SCAN": 0.08, "initial-state_shift_in_r²SCAN_eV": 0.54, "of_which_the_change_from_the_perfect_film_eV": 0.53, "shift_with_the_hole_eV": {"r²SCAN": -0.1, "LAK": -0.09, "HSE06": -0.14}}], "other_atoms_within_4_Å": {"columns": "the atom (and its neighbours), its distance from the defect in Å, its initial-state shift in r²SCAN, and the change in that from the perfect film, in eV", "rows": ["O 156 (In4) 2.90 -0.01 -0.08", "O 132 (In5) 2.95 0.25 -0.02", "O 122 (In4) 3.00 -0.06 -0.02", "O 100 (In4) 3.02 -0.08 -0.04", "O 105 (In4) 3.03 0.29 -0.04", "In 54 (5 O) 3.04 0.20 0.38", "O 177 (In4) 3.19 -0.15 0.03", "O 98 (In4) 3.22 0.27 -0.04", "O 163 (In4) 3.25 -0.19 -0.16", "O 164 (In3) 3.27 -0.52 0.04", "O 77 (In4) 3.40 -0.07 -0.16", "In 34 (7 O) 3.59 -0.04 -0.05", "O 79 (In4) 3.69 -0.10 -0.05", "In 48 (6 O) 3.70 0.03 -0.02", "In 60 (6 O) 3.88 -0.43 0.02", "O 108 (In4) 3.99 0.10 -0.18"]}, "initial-state_shifts_in_r²SCAN_of_the_cell's_107_O": {"mean_change_from_the_perfect_film_of_the_13_within_4_Å_eV": -0.07, "greatest_eV": {"here": 0.92, "at_the_same_sites_in_the_perfect_film": 0.89}, "number_over_+0.8_eV": {"here": 2, "at_the_same_sites_in_the_perfect_film": 2}}, "mean_seconds_for_one_hole_on_16_vCPUs,_with_the_last_two_starting_from_r²SCAN's_orbitals": {"the start in PBEsol": 226, "r²SCAN": 322, "LAK": 482, "HSE06": 1941}, "run_times": ["r²SCAN ground state, with core levels and field gradients, in VASP, 2 runs (179 to 180 atoms): 587 to 718 s each on 16 vCPUs (AMD EPYC).", "single points with a core hole in r²SCAN, then LAK, then HSE06, in VASP, 3 runs (179 atoms): 2,356 to 3,770 s each on 16 vCPUs (AMD EPYC, Intel Xeon).", "LAK ground state, with core levels and field gradients, in VASP (179 atoms): 538 s on 16 vCPUs (Intel Xeon).", "HSE06 ground state, with core levels and field gradients, in VASP (179 atoms): 2,901 s on 16 vCPUs (AMD EPYC)."]}